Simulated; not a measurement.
{"formula": "ZnB12O14(OH)10", "space_group": "P2_1/c", "property": "the band gap as a Kohn–Sham gap plus an explicit derivative discontinuity", "method": {"name": "the GLLB-SC potential, starting from the crystal as relaxed in r²SCAN+rVV10", "program": "GPAW 26.7.0", "run_in": "GLLB-SC", "in_general": "Kuisma and colleagues' potential (2010) models exact exchange, and jumps when an electron is added. It runs self-consistently on the ground state's structure, in any antiferromagnetic order, without spin–orbit coupling. Against measured gaps (Tran and Blaha's list, 2017), at measured cells, ours err by 0.35 eV without bias for 29 common s–p semiconductors. They average 0.8 eV too high for 19 wide-gap insulators, and 0.9 too low for four copper(I) compounds. GPAW gives the levels and the discontinuity, and our own scripts find the band edges. Any check in JDFTx uses pseudopotentials from an atomic solver of our own, since it can't read GPAW's files."}, "structure": {"cell": {"a": 11.416, "b": 8.519, "c": 8.615, "beta": 102.65}, "sites": [["Zn", "2a", 0, 0, 0], ["H", "4e", 0.1827, 0.117, 0.3492], ["H", "4e", 0.2093, 0.6421, 0.5066], ["H", "4e", 0.2659, 0.5925, 0.0693], ["H", "4e", 0.3235, 0.2252, 0.7043], ["H", "4e", 0.41, 0.0988, 0.9317], ["B", "4e", 0.0201, 0.247, 0.7511], ["B", "4e", 0.0861, 0.5184, 0.2037], ["B", "4e", 0.1471, 0.2039, 0.557], ["B", "4e", 0.2825, 0.0396, 0.14], ["B", "4e", 0.3512, 0.6011, 0.897], ["B", "4e", 0.4745, 0.5987, 0.7077], ["O", "4e", 0.0106, 0.0775, 0.7678], ["O", "4e", 0.0495, 0.2133, 0.1], ["O", "4e", 0.0842, 0.6762, 0.222], ["O", "4e", 0.1309, 0.202, 0.3812], ["O", "4e", 0.1606, 0.455, 0.116], ["O", "4e", 0.1864, 0.5353, 0.5252], ["O", "4e", 0.2653, 0.2142, 0.1194], ["O", "4e", 0.2751, 0.0033, 0.3042], ["O", "4e", 0.3293, 0.6539, 0.0373], ["O", "4e", 0.3985, 0.0006, 0.1103], ["O", "4e", 0.4196, 0.1422, 0.8295], ["O", "4e", 0.4514, 0.8464, 0.3483]], "relaxed_in": "r²SCAN+rVV10", "starting_structure": "a measured one from the Crystallography Open Database"}, "values": {"band_gap_in_GLLB-SC_in_eV": 9.72, "excess_of_the_least_direct_gap_over_the_band_gap_in_GLLB-SC_in_eV": 0}, "notes_on_the_results": {"notes": ["Band gap in GLLB-SC, by GPAW, on the structure that r²SCAN+rVV10 gave: 9.72 eV, direct, at Γ.", "The Kohn–Sham levels lie 7.11 eV apart, and the derivative discontinuity raises the empty ones by 2.61 eV.", "Band gap in r²SCAN+rVV10 itself, by our DFT code in the ground state: 6.39 eV, direct, at Γ."]}, "run_times": {"this_calculation": ["GPAW, GLLB-SC ground state and band-edge search (94 atoms, 12 k-points): 6.5 h on 16 vCPUs (Intel Xeon)."]}}